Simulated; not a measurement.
{"formula": "Sc3Zr2", "space_group": "C2/m", "property": "relaxed structure and formation energy", "method": {"name": "r²SCAN", "program": "dft", "known_error": "On alloys and other crystals with few anions or none in our tests, it missed measured formation enthalpies by 0.05 eV per atom and volumes by 1.5% on average. Its competing phases and elements may have used any of our builds. Put on one zero, their energies agreed within 0.13 meV per atom in nine of ten, but about one magnetic run in fifty ended in another state."}, "notes": ["A learned potential took the relaxation's first steps, and DFT finished it. No distortion of lower symmetry was looked for, except any that an order of spins or orbitals brings, so the crystal may be unstable against one.", "The hull is built from a list of measured and predicted phases of these elements, in the same method. Most of those were relaxed by a learned potential and then loosely by DFT, which in a few left the potential's cell as it was.", "In our tests the cohesive energies of 22 transition metals missed by 0.4 eV per atom on average, and a compound carries its elements' errors in proportion.", "The states at the Fermi level are averaged over about 0.1 eV.", "A label such as Sc1 counts that element's sites, in the structure's order.", "The formation energy is relative to hcp Sc (ferromagnetic in r²SCAN, unlike the real metal; the moments lower that metal by about 40 meV per Sc atom) and ω-Zr (lower in r²SCAN than its usual form).", "r²SCAN can give a metal moments that are too large, or that the real one lacks, and can choose the wrong order."], "caution": "Some of these results are doubtful; see the notes after them.", "values": {"formation_energy_eV_per_atom": 0.027, "energy_above_hull_meV_per_atom": 36, "cohesive_energy_eV_per_atom": 4.67, "band_gap_eV": 0.0, "states_at_fermi_level_per_eV_per_atom": 0.82, "unenhanced_sommerfeld_coefficient_mJ_per_K2_per_mol_of_atoms": 1.94, "density_g_per_cm3": 4.36, "volume_Å3_per_atom": 24.2, "magnetic_order": "ferromagnetic", "kind_of_order_is_decided_in_this_method": false, "net_moment_μB_per_formula_unit": 1.37, "dimensions_of_bonding": 3, "is_polar": false, "nearest_neighbours_Å": {"Zr–Zr": 2.83, "Sc–Zr": 2.9, "Sc–Sc": 3.2}, "neighbours": {"Sc1": "3 Zr (1 at 3.03 and 2 at 3.39 Å) and 9 Sc at 3.20 to 3.40 Å [anticuboctahedron]", "Sc2": "4 Zr (1 at 2.90, 1 at 3.11 and 2 at 3.24 Å) and 7 Sc (3 at 3.20, 2 at 3.25 and 2 at 3.28 Å)", "Sc3": "11 Sc at 3.20 to 3.56 Å and 2 Zr at 3.29 Å", "Zr1": "7 Zr (1 at 2.83 and 6 at 3.20 to 3.31 Å) and 4 Sc (1 at 2.90, 1 at 3.03 and 2 at 3.29 Å)", "Zr2": "5 Sc (1 at 3.11, 2 at 3.24 and 2 at 3.39 Å) and 8 Zr at 3.20 to 3.35 Å"}, "lowest_mixture_of_other_formulas": [{"formula": "Sc", "share_of_atoms": 0.55}, {"formula": "ScZr8", "space_group": "P6/mmm", "share_of_atoms": 0.45, "formation_energy_eV_per_atom": -0.02, "structure_is_by_analogy": true}], "energy_above_that_mixture_meV_per_atom": 36}, "structure": {"cell": {"a": 15.475, "b": 3.204, "c": 10.317, "beta": 108.88}, "sites": [["Sc", "4i", 0.0614, 0, 0.1608], ["Sc", "4i", 0.2457, 0, 0.7473], ["Sc", "4i", 0.3579, 0, 0.0678], ["Zr", "4i", 0.0478, 0, 0.6422], ["Zr", "4i", 0.35, 0, 0.5356]], "relaxed_in": "r²SCAN", "before_relaxation": {"source": "a calculated one from the Alexandria database", "space_group": "C2/m", "cell": {"a": 15.454, "b": 3.207, "c": 10.202, "beta": 109.2}, "sites": [["Sc", "4i", 0.0637, 0, 0.1609], ["Sc", "4i", 0.2442, 0, 0.7467], ["Sc", "4i", 0.3586, 0, 0.0673], ["Zr", "4i", 0.0453, 0, 0.6452], ["Zr", "4i", 0.3498, 0, 0.5399]]}}, "notes_on_the_results": {"notes": ["Another structure of this formula, one built by analogy with a form of Sc₃Hf₂, in space group C2/c, lies 17 meV per atom below the crystal. That structure has a formation energy of 0.011 eV per atom and 24.0 Å³ per atom, and is listed with 10 atoms in its primitive cell. On its own mesh of k-points, that structure's gap is zero in r²SCAN.", "The relaxed crystal is itself among the listed phases, one from Alexandria.", "The magnetic order is undecided, since the lowest states are too close to rank with confidence."]}, "run_times": {"relaxation_and_ground_state": ["The learned potential PET-MAD, first guess at the structure, which DFT may not use (10 atoms): 13 s on 4 vCPUs (AMD EPYC).", "r²SCAN single point, 2 runs (10 atoms): 13 s (144 k-points, light settings) and 30 s (60 k-points, spin-polarised) on 4 vCPUs (Intel Xeon).", "r²SCAN single point, 28 runs (spin-polarised): from 9 s (10 atoms, 144 k-points, light settings) to 74 s (20 atoms, 72 k-points, light settings) on 16 vCPUs, summing to 16 min.", "r²SCAN relaxation (10 atoms, 192 k-points, spin-polarised, 6 steps): 23 s on 16 vCPUs (AMD EPYC).", "r²SCAN single point with band energies (10 atoms, 432 k-points, bands at 277 k-points, spin-polarised): 40 s on 16 vCPUs (AMD EPYC).", "Together these used 4.7 vCPU-hours."]}}